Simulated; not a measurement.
{"formula": "K2CoI4", "space_group": "P2_1/m", "property": "relaxed structure and formation energy", "method": {"name": "r²SCAN+U+rVV10 (U = 2.3 eV on Co)", "program": "our DFT code", "known_error": "On oxides and halides with a U in our tests, it missed measured formation enthalpies by 0.03 eV per atom and volumes by 2% on average. Its competing phases and elements may have used any of our builds. Put on one zero, their energies agreed within 0.13 meV per atom in nine of ten, but about one magnetic run in fifty ended in another state."}, "notes": ["A learned potential took the relaxation's first steps, and DFT finished it. No distortion of lower symmetry was looked for, except any that an order of spins or orbitals brings, so the crystal may be unstable against one.", "The values with spin–orbit coupling rest on a further run, with no atom moved and the spins started along c. All the others leave it out. In our tests on six compounds, our DFT code and VASP differed by 0.01 eV per atom on average in the coupling's effect on the formation energy.", "The hull is built from a list of measured and predicted phases of these elements, in the same method. Most of those were relaxed by a learned potential and then loosely by DFT, which in a few left the potential's cell as it was.", "The energies of the metals with a U, and of O₂, F₂ and Cl₂, each have a shift that is fitted to measured formation enthalpies.", "A label such as K1 counts that element's sites, in the structure's order.", "The formation energy is relative to bcc K, Co's fitted energy and solid I₂.", "Its gap is called direct or indirect in the zone of the magnetic cell, which is twice as large as the crystal's primitive cell and folds its bands.", "In our tests on five chlorides and bromides, the gap in r²SCAN with a U was up to 1.5 eV too narrow.", "With spin–orbit coupling a gap in r²SCAN+U+rVV10 is usually too narrow, so it needn't be nearer the real one than the gap without.", "r²SCAN+U+rVV10 can choose the wrong magnetic order, or give one to a crystal that really has none."], "caution": "Some of these results are doubtful; see the notes after them.", "values": {"formation_energy_eV_per_atom": -1.093, "energy_above_hull_meV_per_atom": 0, "band_gap_eV": 2.56, "gap_is_direct": false, "least_direct_gap_eV": 2.61, "density_g_per_cm3": 3.84, "volume_Å3_per_atom": 39.81, "magnetic_order": "antiferromagnetic", "kind_of_order_is_decided_in_this_method": true, "net_moment_μB_per_formula_unit": 0.0, "formation_energy_with_spin_orbit_eV_per_atom": -1.078, "band_gap_with_spin_orbit_eV": 2.37, "dimensions_of_bonding": 3, "is_polar": false, "nearest_neighbours_Å": {"Co–I": 2.61, "K–I": 3.47}, "neighbours": {"K1": "8 I (6 at 3.47 to 3.58 and 2 at 4.21 Å) and 2 Co at 4.08 and 4.10 Å [1 more I at 4.64 Å]", "K2": "8 I (6 at 3.51 to 3.60 and 2 at 4.15 Å) [1 more I at 4.96 Å]", "Co": "4 I at 2.61 Å [CoI₄ tetrahedron, angles 102 to 115°]", "I1": "1 Co at 2.61 Å and 4 K (1 at 3.47, 1 at 3.51 and 2 at 4.15 Å)", "I2": "1 Co at 2.61 Å and 4 K (1 at 3.51, 1 at 3.53 and 2 at 4.21 Å)", "I3": "1 Co at 2.61 Å and 4 K (1 at 3.54, 2 at 3.58 and 1 at 3.60 Å)"}, "lowest_mixture_of_other_formulas": [{"formula": "KI", "space_group": "Fm-3m", "share_of_atoms": 0.571, "formation_energy_eV_per_atom": -1.693, "structure_is_from": "the Materials Project"}, {"formula": "CoI2", "space_group": "P-3m1", "share_of_atoms": 0.429, "formation_energy_eV_per_atom": -0.276, "structure_is_from": "the Materials Project"}], "energy_above_that_mixture_meV_per_atom": -7}, "structure": {"cell": {"a": 7.754, "b": 7.987, "c": 9.463, "beta": 108.01}, "sites": [["K", "2e", 0.2246, 0.25, 0.0544], ["K", "2e", 0.2591, 0.25, 0.5669], ["Co", "2e", 0.7804, 0.25, 0.1994], ["I", "2e", 0.5863, 0.25, 0.3808], ["I", "2e", 0.5963, 0.25, 0.9171], ["I", "4f", -0.0031, 0.0036, 0.7413]], "relaxed_in": "r²SCAN+U+rVV10 (U = 2.3 eV on Co)", "before_relaxation": {"source": "a calculated one from the Materials Project", "space_group": "P2_1/m", "cell": {"a": 7.796, "b": 8.133, "c": 9.695, "beta": 108.29}, "sites": [["K", "2e", 0.2174, 0.25, 0.0507], ["K", "2e", 0.2651, 0.25, 0.5689], ["Co", "2e", 0.7825, 0.25, 0.2016], ["I", "2e", 0.584, 0.25, 0.3716], ["I", "2e", 0.6036, 0.25, 0.9271], ["I", "4f", 0.0009, 0.0001, 0.7393]]}}, "notes_on_the_results": {"notes": ["Another structure of this formula, one built by analogy with a form of K₂CoCl₄, in space group P2_1/c, lies 7 meV per atom above the crystal.", "Occupations of the d shells' natural orbitals, out of 1 for each spin, with U = 2.3 eV on Co: Co, majority 1.00 × 5 and minority 0.99 × 2, 0.15, 0.13, 0.12.", "The electrons with a U may settle in several states, and this is the lowest that a search found in this cell.", "Its band edges weren't searched for again with spin–orbit coupling, so its gap with that may be too wide."]}, "run_times": {"relaxation_and_ground_state": ["Our DFT code, r²SCAN+U+rVV10 single point, 17 runs (spin-polarised): from 6 s (14 atoms, 24 k-points, light settings) to 26 s (28 atoms, 12 k-points, light settings) on 16 vCPUs, summing to 3.9 min.", "Our DFT code, r²SCAN+U+rVV10 single point (14 atoms, 3×3×3 k-mesh, light settings): 24 s on 4 vCPUs (Intel Xeon).", "Our DFT code, r²SCAN+U+rVV10 search for the lowest filling of the orbitals (14 atoms, 6 k-points, spin-polarised, light settings): 5.3 min on 4 vCPUs (Intel Xeon).", "Our DFT code, r²SCAN+U+rVV10 search for the lowest filling of the orbitals (28 atoms, 3 k-points, spin-polarised, light settings): 18 s on 16 vCPUs (AMD EPYC).", "Our DFT code, r²SCAN+U+rVV10 relaxation, 4 runs (spin-polarised): from 33 s (14 atoms, 3×3×3 k-mesh, 6 steps) to 1.8 min (28 atoms, 36 k-points, 2 steps) on 16 vCPUs (Intel Xeon), summing to 3.7 min.", "Our DFT code, r²SCAN+U+rVV10 single point with band energies, 3 runs (28 atoms, spin-polarised): from 36 s (9 k-points, bands at 11 k-points) to 2.6 min (36 k-points, bands at 45 k-points) on 16 vCPUs (Intel Xeon), summing to 5.5 min.", "Our DFT code, r²SCAN+U+rVV10+SOC single point with band energies (28 atoms, 9 k-points, bands at 11 k-points): 70 s on 16 vCPUs (AMD EPYC).", "Together these used 4.3 vCPU-hours."]}}